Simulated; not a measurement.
{"formula": "NiNb2O6", "space_group": "P1", "property": "band gap and magnetic moments under pressure", "method": {"name": "r²SCAN+U (U = 2.4 eV on Ni), from cells of slightly less and more volume with the shape and atoms relaxed, at 0 K", "program": "dft", "known_error": "In our tests of r²SCAN on nine mostly stiff crystals without moments, the gap's dE/d ln V was on average 1.0 eV from the measured one and its dE/dP 7 meV per GPa, though a soft crystal's error per GPa can be many times that, and those tests say nothing of a magnet's slopes."}, "notes": ["The remaining notes are on the crystal's structure and ground state.", "In our tests on oxides of divalent Mn or Ni, the gap in r²SCAN with a U was mostly too narrow, by up to 1.8 eV.", "r²SCAN+U can choose the wrong magnetic order, or give one to a crystal that really has none."], "caution": "Some of these results are doubtful; see the notes after them.", "structure": {"cell": {"a": 5.612, "b": 5.613, "c": 7.392, "alpha": 71.95, "beta": 72, "gamma": 71.85}, "sites": [["Ni", "1a", 0, 0, 0], ["Ni", "1a", 0.3181, 0.3188, 0.676], ["Nb", "1a", 0.0201, 0.9939, 0.5262], ["Nb", "1a", 0.3257, 0.3003, 0.1546], ["Nb", "1a", 0.6588, 0.66, 0.8121], ["Nb", "1a", 0.674, 0.636, 0.3203], ["O", "1a", 0.0222, 0.6189, 0.1776], ["O", "1a", 0.0942, 0.093, 0.2145], ["O", "1a", 0.2306, 0.2302, 0.4594], ["O", "1a", 0.3103, 0.7051, 0.5], ["O", "1a", 0.3651, 0.9463, 0.8361], ["O", "1a", 0.423, 0.4236, 0.8777], ["O", "1a", 0.558, 0.5536, 0.1354], ["O", "1a", 0.6204, 0.0175, 0.1785], ["O", "1a", 0.7058, 0.307, 0.5003], ["O", "1a", 0.7749, 0.7731, 0.5305], ["O", "1a", 0.8895, 0.8877, 0.7988], ["O", "1a", 0.9451, 0.3656, 0.836]], "relaxed_in": "r²SCAN+U (U = 2.4 eV on Ni)", "starting_structure": "a calculated one from the Alexandria database"}, "values": {"gap_slope_with_pressure_meV_per_GPa": -22.8, "gap_slope_with_log_volume_eV": 3.63, "least_direct_gap_slope_with_log_volume_eV": null, "log_moment_slope_with_log_volume": 0.07, "hydrostatic_bulk_modulus_GPa": 159}, "ground_state": {"method": "r²SCAN+U", "program": "dft", "energy_above_hull_meV_per_atom": 62, "band_gap_eV": 2.27, "magnetic_order": "ferrimagnetic"}, "notes_on_the_results": {"notes": ["With 2% less and more volume (steps of 0.02 in ln V), and the shape and atoms relaxed, in the same magnetic order, the pressure changes by +3.38 and −2.99 GPa, which is a bulk modulus of 159 GPa. Each 1% of volume changes a by 0.34%, b by 0.34% and c by 0.45%, and the angles too.", "The r²SCAN+U gap changes by −71 meV when squeezed and by +74 meV when stretched, so dE/d ln V is 3.63 eV and dE/dP is −22.8 meV per GPa.", "The least direct gap changes by −18 meV when squeezed and by +34 meV when stretched. Those make no single slope. The squeezed side alone gives a dE/d ln V of 0.91 eV and the stretched side 1.72, and neither counts as a result.", "The integral of the spin density's size, which is 0.22 μB per atom, changes by −0.15% when squeezed and by +0.15% when stretched, so d ln m/d ln V is 0.07.", "The remaining notes are on the crystal's structure and ground state.", "The crystal lies 62 meV per atom above another structure of this formula, a measured one (COD 2002316) in space group Pbcn.", "Its opposed Ni moments are equal, as in an antiferromagnet, and it counts as ferrimagnetic only because no symmetry relates their sites."]}, "run_times": {"this_property": ["r²SCAN+U relaxation in a fixed cell, 9 runs (18 atoms, 224 k-points, spin-polarised): from 92 s (3 steps) to 3.5 min (7 steps) on 16 vCPUs (AMD EPYC), summing to 24 min.", "r²SCAN+U single point with band energies, 3 runs (18 atoms, 224 k-points, spin-polarised): from 47 s (bands at 83 k-points) to 54 s (bands at 100 k-points) on 16 vCPUs (AMD EPYC), summing to 2.5 min.", "Together these used 7.1 vCPU-hours."]}}